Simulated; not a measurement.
{"formula": "K2AtBr", "space_group": "R-3m", "property": "spin–orbit splittings at the band edges", "method": {"name": "r²SCAN with spin–orbit coupling", "program": "dft", "known_error": "In our tests on 11 semiconductors with no atom heavier than tellurium, r²SCAN's split-off energies were typically 5% under the measured ones (in Carrier and Wei, arXiv:cond-mat/0403409), while its gaps are usually too narrow, and its spin splittings have had only one test against measurement (Sakano et al., arXiv:1205.3005)."}, "notes": ["The bands, and so the gap, were made self-consistent with spin–orbit coupling, with no atom moved.", "The crystal has an inversion, which with time reversal keeps every level twofold, so no band's spins are split.", "The remaining notes are on the crystal's structure and ground state.", "Nearly all the compounds of At from which the hull is built are copies of like elements' compounds, so a missing competing phase is likelier than usual.", "Spin–orbit coupling, left out unless a result names it, is strong in At. In our r²SCAN tests it raised four astatides' formation energies by 0.2 eV per At atom, lowered KAtF₄'s by as much, and narrowed the astatides' gaps by up to 0.9 eV.", "The gap in r²SCAN+rVV10 is typically 20 to 30% too narrow, by our tests.", "With spin–orbit coupling a gap in r²SCAN+rVV10 is usually too narrow, so it needn't be nearer the real one than the gap without."], "values": {"r²SCAN_gap_without_the_coupling_eV": 3.72, "r²SCAN_gap_with_the_coupling_eV": 2.89, "valence_top_at": "Γ", "conduction_bottom_at": "Γ", "valence_spin_splitting_meV": 0, "valence_spin_splitting_coefficient_α_eV_Å": 0, "conduction_spin_splitting_meV": 0, "conduction_spin_splitting_coefficient_α_eV_Å": 0}, "structure": {"cell": {"a": 4.84, "c": 23.853}, "sites": [["K", "6c", 0, 0, 0.2417], ["At", "3a", 0, 0, 0], ["Br", "3b", 0, 0, 0.5]], "relaxed_in": "r²SCAN+rVV10", "starting_structure": "a guess, made by putting other elements into another crystal's structure, with its cell estimated from like compounds, by learned potentials and a fit to DFT's volumes"}, "ground_state": {"method": "r²SCAN+rVV10", "program": "dft", "energy_above_hull_meV_per_atom": 11, "magnetic_order": "none"}, "notes_on_the_results": {"notes": ["Without the coupling, the valence edge at Γ has three levels within 551 meV. With it, the second pair of levels there lies 524 meV lower than the first, and the third 2.21 eV lower. The closest fit to one threefold level has a split-off energy of 1.89 eV. That doesn't count as a value, since levels so far apart may be unrelated, and fit by chance.", "Without the coupling, the conduction edge isn't a threefold level that lies clear of the other bands, so it gets no split-off energy."]}, "run_times": {"this_property": ["r²SCAN single point, 2 runs (4 atoms): 2 s (64 k-points) and 4 s (256 k-points) on 4 vCPUs (Intel Xeon).", "r²SCAN single point with band energies, 2 runs (4 atoms, 64 k-points): 4 s (bands at 48 k-points) and 5 s (bands at 7 k-points) on 4 vCPUs (Intel Xeon).", "r²SCAN+SOC single point with band energies (4 atoms, 64 k-points, with a search for the band edges over many further k-points): 20 s on 16 vCPUs (Intel Xeon).", "Together these used 6.3 vCPU-minutes."]}}